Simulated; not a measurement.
{"material": "amorphous Ge₃₂S₃₈Te₁₈Se₁₂", "nominal_atomic_percent": {"Ge": 32.0, "S": 38.0, "Se": 12.0, "Te": 18.0}, "how_its_cells_were_made": "A learned potential (a NEP) cooled 6 melts of about 100 atoms (starting temperature 1200 K) at 0.7 K/ps, under 0.3 GPa, and another, PET-MAD, annealed them. VASP, in r²SCAN+rVV10 without spin, then relaxed each glass's atoms and volume at 0 K. The melts were cooled under a load, which was chosen to bring six trial glasses near their measured densities. So fast a quench leaves more disorder than a real glass has, and the composition may really crystallise or unmix.", "cell": "Number 5 of 6. One cell's values scatter about the glass's.", "atoms_in_the_cell": {"Ge": 32, "S": 38, "Se": 12, "Te": 18}, "structure": {"method": "A learned potential's quench, last relaxed in r²SCAN+rVV10 by our DFT code.", "cubic_cell_side_angstrom": 14.581, "positions_angstrom": {"Ge": [[4.83, 10.51, 2.84], [14.38, 10.78, 0.92], [1.25, 4.71, 5.24], [1.85, 1.3, 5.69], [1.42, 10.14, 8.66], [11.5, 11.6, 2.98], [4.71, 5.61, 9.4], [7.5, 5.47, 1.91], [10.45, 6.9, 7.43], [3.06, 8.1, 11.13], [4.52, 7.42, 2.51], [4.97, 13.66, 1.02], [9.46, 8.42, 9.05], [5.21, 13.35, 11.91], [11.17, 6.09, 0.49], [4.69, 10.92, 10.06], [10.68, 13.8, 12.12], [4.54, 3.5, 6.46], [2.93, 9.66, 14.02], [10.0, 2.52, 11.67], [4.4, 4.63, 0.76], [13.39, 14.12, 14.41], [12.78, 3.29, 13.78], [6.47, 2.19, 1.81], [13.68, 5.0, 2.58], [2.39, 13.25, 7.72], [12.74, 4.12, 6.63], [7.82, 5.46, 10.8], [12.65, 9.57, 7.52], [7.31, 5.29, 7.22], [4.59, 1.8, 13.6], [11.1, 11.45, 14.52]], "S": [[1.42, 9.6, 10.84], [8.27, 4.31, 8.98], [8.21, 3.41, 2.5], [2.79, 7.41, 13.2], [0.28, 4.58, 7.22], [0.46, 12.14, 8.68], [3.45, 3.71, 13.55], [6.69, 2.03, 14.2], [3.6, 12.21, 2.06], [5.87, 6.83, 7.89], [2.97, 6.07, 1.67], [11.58, 13.38, 1.08], [2.69, 6.49, 9.63], [4.61, 3.21, 2.45], [5.67, 5.46, 11.4], [10.04, 10.53, 1.66], [8.91, 6.17, 5.95], [9.7, 0.89, 13.21], [11.5, 8.32, 6.06], [13.86, 1.63, 0.37], [12.2, 2.91, 11.65], [8.35, 7.65, 10.85], [6.69, 3.67, 5.86], [6.27, 6.46, 3.53], [3.39, 0.48, 0.36], [12.82, 6.97, 1.63], [8.77, 4.26, 12.45], [1.0, 2.73, 4.2], [3.36, 12.24, 11.32], [12.86, 10.26, 13.92], [5.11, 8.99, 11.1], [6.29, 5.6, 0.06], [11.1, 3.82, 0.58], [4.11, 1.47, 5.69], [12.9, 13.7, 12.29], [6.14, 12.81, 13.89], [1.29, 9.19, 1.06], [9.75, 11.87, 12.83]], "Se": [[10.41, 13.85, 9.77], [6.48, 14.57, 2.67], [5.24, 9.07, 0.9], [3.47, 5.4, 5.61], [4.43, 3.35, 8.81], [9.33, 6.9, 1.83], [13.63, 10.68, 3.18], [0.74, 12.93, 0.43], [0.44, 6.52, 4.04], [3.54, 8.92, 4.06], [0.23, 8.58, 7.36], [4.76, 1.04, 11.41]], "Te": [[11.63, 9.53, 9.95], [11.27, 6.88, 12.59], [12.29, 1.6, 6.42], [12.75, 12.08, 6.72], [10.43, 12.19, 5.19], [13.97, 7.19, 12.58], [11.82, 5.26, 8.82], [13.37, 0.73, 8.76], [11.62, 4.6, 4.41], [1.45, 13.46, 5.12], [6.89, 11.4, 4.09], [8.14, 10.28, 7.74], [3.83, 10.23, 7.7], [7.64, 9.01, 5.27], [9.1, 1.47, 9.48], [0.29, 4.76, 13.56], [6.84, 12.35, 10.14], [1.47, 1.35, 8.33]]}}, "density": {"method": "The volume that VASP's r²SCAN+rVV10 gave after the learned potential's quench.", "known_error": "It was about 4% under the measured density in 32 chalcogenide glasses and films.", "g_per_cm3": 3.64}, "thermal_conductivity": {"method": "Calculated by the harmonic theory of Allen and Feldman, in r²SCAN+rVV10 without spin, by our plane-wave PAW DFT code. That relaxed the cell's atoms again at its volume, to 0.003 eV/Å, and found its force constants by perturbation theory, at 300 eV and Γ. They were interpolated to 4×4×4 wavevectors, with the long-ranged forces of the Born charges. A mode's diffusivity sums its couplings to the others by the heat flux, and we gave that sum's delta function a Gaussian's standard deviation of 0.5 meV, which is four spacings of the lower half of the modes. The modes have Bose–Einstein statistics, and the structure is frozen at every temperature. Anharmonicity, the long free paths of sound waves, any electrons' heat and a film's interfaces are left out.", "known_error": "It usually reads low, and it failed its check on changes. For about 35 chalcogenide glasses and films at room temperature, it gave a median of about 0.75 of the measured value, and 0.6 to 1.15 for eight in ten. Most bulk selenides read about 0.7, as did Ge₂Sb₂Te₅, the best-measured film, while one laboratory's films and two Te-rich glasses mostly read high. It followed the changes among bulk Ge–Ga–Se glasses, but among like tellurides it did worse than assuming none. Other temperatures are unchecked, and many such glasses soften or crystallise below 600 K.", "at_300_k_w_per_m_k": 0.138, "along_x_y_and_z_at_300_k_w_per_m_k": [0.139, 0.174, 0.102], "by_temperature_w_per_m_k": {"100 K": 0.118, "150 K": 0.128, "200 K": 0.133, "250 K": 0.136, "300 K": 0.138, "400 K": 0.14, "500 K": 0.141, "600 K": 0.142}}, "dielectric_response": {"method": "Perturbation theory in r²SCAN+rVV10 by our DFT code, on one shifted k-point, with the ions' part from the harmonic modes at Γ. One soft mode can dominate that part in a cell.", "known_error": "These weren't checked against measurements, and defect levels in a quenched cell's gap can inflate them. In 99 chalcogenide cells the electronic constant was a median 6% above that of a method in VASP, and the static one 9%. In this cell, the program warned that the k-points may be too few for this response.", "electronic_dielectric_constant": 6.23, "static_dielectric_constant": 8.93, "mean_born_charges_e": {"Ge": 2.46, "S": -1.52, "Se": -1.21, "Te": -0.35}}, "run_times": ["r²SCAN+rVV10 relaxation, perturbation theory with a field and Allen–Feldman sums in our DFT code (100 atoms): 665 s on 16 vCPUs (AMD EPYC)."]}